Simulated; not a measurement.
{"material": "amorphous Al₀.₆Y₀.₄O₁.₅ on 3C-SiC", "family": "amorphous insulators on silicon, germanium and other cubic channels", "design": {"channel": "3C-SiC", "host": "Al", "guest": "Y", "share": 0.4, "nitrogen": 0}, "what": "one periodic stack of amorphous Al₀.₆Y₀.₄O₁.₅ and 3C-SiC(001), with two interfaces", "formula": "Al22Y14C60O74Si70", "method": "A stack is periodic, with two abrupt interfaces on 3C-SiC(001), and has no native oxide, interlayer, hydrogen or fixed charge. Both of the channel's faces end in Si. The insulator has just enough extra anions to take the electrons of the faces' cut bonds. The insulator was melted and quenched between the faces by the learned potential PET-MAD, with every mass set to 25 u, under restraints that keep the channel whole, its back bonds free of anions, the anions apart and the film unpolarised. Then r²SCAN relaxed it for up to about eight steps at one k-point, with the channel's inner planes held, and lined up the two sides by the potentials at their atoms. The insulator's edges are medians over 6 cells of the glass alone, which PET-MAD quenched and r²SCAN relaxed. They are from PBE0 with 1/ε∞ of exact exchange, in one snapshot of PET-MAD's zero-point and 300 K vibrations. The channel's edges are HSE06's at r²SCAN's lattice, with the valence edge raised as spin–orbit coupling raises r²SCAN's. The code is our DFT code, but for the channel's lattice and spin–orbit shift and the glass's ε∞, which are VASP's.", "check_against_measurements": {"summary": "This method failed its check, against internal photoemission from one group on 12 channels and photoemission from seven groups on silicon. Between channels, a change in the insulator's conduction edge over the channel's valence edge was 0.68 eV off (root mean square), where 0.5 was allowed and predicting no change gives 0.70. A change of insulator was 0.69 eV off for electrons, against 0.64, and 0.87 for holes, against 0.92. Without silica, both were about twice as far off as predicting no change. Against internal photoemission, the conduction edges of insulators other than silica lay 0.5 eV too low on silicon, on average, and 0.5 eV too high on germanium. Barriers for holes were 0.7 eV too high on average, and Al₂O₃'s and HfO₂'s on silicon 0.9 to 2.3 eV too high. Nine of the alloy channels weren't compared, SiGe among them. The channel's gap, which the barrier for electrons subtracts, is unchecked, as are the density, the permittivity and the bonds.", "properties": {}}, "caveats": ["The potential feels no long-range field, and it sets where the ions near the interface end up, and so the interface's dipole. Melting eight pairs again in r²SCAN moved their mean barriers by up to 0.7 eV, and the standard errors leave that out.", "A stack has a gap if r²SCAN gives it over 0.3 eV at its one k-point. The others are averaged in, and the mean is unsound if they are the majority.", "By our own rule, a cell is partly crystallised if its cations' strongest Bragg peak is over half a perfect crystal's. Glassy ones have 0.15 to 0.4 of it, and some lie between.", "The hybrid's gaps of these glasses can miss those of real films by about 2 eV either way. Silica's is 9.9 eV against a measured 8.9 (Afanas'ev and Stesmans, 2000)."], "this_stack": {"electron_barrier_ev": 2.76, "hole_barrier_ev": 1.654, "r2scan_gap_at_one_k_point_ev": 2.629}, "mean_of_all_stacks": {"electron_barrier_ev": 2.871, "hole_barrier_ev": 1.544, "percent_with_a_gap": 100.0}, "partly_crystallised": false, "strongest_bragg_peak_of_the_cations": 0.392, "mean_atom_of_the_channel_faces": {"bonds_to_insulator_anions": 2.1, "bonds_to_insulator_cations": 0.0, "bonds_along_the_face": 0.0, "share_with_under_four_bonds": 0.0}, "largest_force_left_ev_angstrom": 0.087, "quench_ps": 13.8, "structure_from_learned_potential": {"lattice_angstrom": [[8.708, 4.354, 0.0], [-4.354, 8.708, 0.0], [0.0, 0.0, 29.438]], "sites_fractional": [["Si", 0.0027, 0.0, 0.4401], ["Si", 0.2998, 0.0955, 0.4434], ["Si", 0.1981, 0.3855, 0.4541], ["Si", 0.5102, 0.4998, 0.4394], ["Si", 0.4348, 0.7996, 0.4497], ["Si", 0.7164, 0.9023, 0.4399], ["Si", 0.5951, 0.1959, 0.442], ["Si", 0.8898, 0.2969, 0.4399], ["Si", 0.7882, 0.5952, 0.44], ["Si", 0.0677, 0.7002, 0.4497], ["C", 0.2475, 0.2485, 0.4097], ["C", 0.3537, 0.9423, 0.4106], ["C", 0.4555, 0.6528, 0.4073], ["C", 0.5528, 0.3459, 0.4053], ["C", 0.6528, 0.0507, 0.4058], ["C", 0.7512, 0.7492, 0.4043], ["C", 0.8438, 0.4465, 0.4049], ["C", 0.9491, 0.1492, 0.4054], ["C", 0.0495, 0.8465, 0.407], ["C", 0.1504, 0.5493, 0.4153], ["Si", 0.1009, 0.201, 0.3697], ["Si", 0.2027, 0.8954, 0.3711], ["Si", 0.2986, 0.6015, 0.373], ["Si", 0.3975, 0.2995, 0.3701], ["Si", 0.4998, 0.9981, 0.37], ["Si", 0.6002, 0.701, 0.3685], ["Si", 0.6985, 0.398, 0.3677], ["Si", 0.7999, 0.1002, 0.3682], ["Si", 0.9014, 0.7991, 0.3686], ["Si", 0.0021, 0.4993, 0.3716], ["C", 0.15, 0.05, 0.3328], ["C", 0.45, 0.15, 0.3328], ["C", 0.35, 0.45, 0.3328], ["C", 0.65, 0.55, 0.3328], ["C", 0.55, 0.85, 0.3328], ["C", 0.85, 0.95, 0.3328], ["C", 0.75, 0.25, 0.3328], ["C", 0.05, 0.35, 0.3328], ["C", 0.95, 0.65, 0.3328], ["C", 0.25, 0.75, 0.3328], ["Si", 0.0, 0.0, 0.2958], ["Si", 0.3, 0.1, 0.2958], ["Si", 0.2, 0.4, 0.2958], ["Si", 0.5, 0.5, 0.2958], ["Si", 0.4, 0.8, 0.2958], ["Si", 0.7, 0.9, 0.2958], ["Si", 0.6, 0.2, 0.2958], ["Si", 0.9, 0.3, 0.2958], ["Si", 0.8, 0.6, 0.2958], ["Si", 0.1, 0.7, 0.2958], ["C", 0.25, 0.25, 0.2588], ["C", 0.35, 0.95, 0.2588], ["C", 0.45, 0.65, 0.2588], ["C", 0.55, 0.35, 0.2588], ["C", 0.65, 0.05, 0.2588], ["C", 0.75, 0.75, 0.2588], ["C", 0.85, 0.45, 0.2588], ["C", 0.95, 0.15, 0.2588], ["C", 0.05, 0.85, 0.2588], ["C", 0.15, 0.55, 0.2588], ["Si", 0.1, 0.2, 0.2219], ["Si", 0.2, 0.9, 0.2219], ["Si", 0.3, 0.6, 0.2219], ["Si", 0.4, 0.3, 0.2219], ["Si", 0.5, 1.0, 0.2219], ["Si", 0.6, 0.7, 0.2219], ["Si", 0.7, 0.4, 0.2219], ["Si", 0.8, 0.1, 0.2219], ["Si", 0.9, 0.8, 0.2219], ["Si", 1.0, 0.5, 0.2219], ["C", 0.15, 0.05, 0.1849], ["C", 0.45, 0.15, 0.1849], ["C", 0.35, 0.45, 0.1849], ["C", 0.65, 0.55, 0.1849], ["C", 0.55, 0.85, 0.1849], ["C", 0.85, 0.95, 0.1849], ["C", 0.75, 0.25, 0.1849], ["C", 0.05, 0.35, 0.1849], ["C", 0.95, 0.65, 0.1849], ["C", 0.25, 0.75, 0.1849], ["Si", 0.0, 0.0, 0.1479], ["Si", 0.3, 0.1, 0.1479], ["Si", 0.2, 0.4, 0.1479], ["Si", 0.5, 0.5, 0.1479], ["Si", 0.4, 0.8, 0.1479], ["Si", 0.7, 0.9, 0.1479], ["Si", 0.6, 0.2, 0.1479], ["Si", 0.9, 0.3, 0.1479], ["Si", 0.8, 0.6, 0.1479], ["Si", 0.1, 0.7, 0.1479], ["C", 0.25, 0.25, 0.1109], ["C", 0.35, 0.95, 0.1109], ["C", 0.45, 0.65, 0.1109], ["C", 0.55, 0.35, 0.1109], ["C", 0.65, 0.05, 0.1109], ["C", 0.75, 0.75, 0.1109], ["C", 0.85, 0.45, 0.1109], ["C", 0.95, 0.15, 0.1109], ["C", 0.05, 0.85, 0.1109], ["C", 0.15, 0.55, 0.1109], ["Si", 0.0976, 0.2017, 0.0766], ["Si", 0.1987, 0.8981, 0.0716], ["Si", 0.2979, 0.6063, 0.0732], ["Si", 0.4011, 0.3007, 0.0761], ["Si", 0.5031, 0.0014, 0.0712], ["Si", 0.5992, 0.7075, 0.0734], ["Si", 0.6979, 0.399, 0.0757], ["Si", 0.7977, 0.0984, 0.0725], ["Si", 0.9051, 0.8006, 0.0732], ["Si", 0.0014, 0.5014, 0.076], ["C", 0.146, 0.0583, 0.0394], ["C", 0.4518, 0.1593, 0.0361], ["C", 0.3487, 0.4491, 0.0408], ["C", 0.651, 0.5503, 0.0415], ["C", 0.5557, 0.857, 0.0304], ["C", 0.8593, 0.95, 0.0341], ["C", 0.7402, 0.2516, 0.0352], ["C", 0.0472, 0.351, 0.0401], ["C", 0.9575, 0.6456, 0.0369], ["C", 0.2492, 0.7511, 0.0297], ["Si", 0.0031, 0.0291, 0.9989], ["Si", 0.2941, 0.1122, 0.0057], ["Si", 0.2036, 0.3896, 0.0069], ["Si", 0.4975, 0.5098, 0.0076], ["Si", 0.4098, 0.8048, 0.987], ["Si", 0.7233, 0.8816, 0.9948], ["Si", 0.5841, 0.2285, 0.9944], ["Si", 0.8929, 0.3135, 0.0049], ["Si", 0.8014, 0.593, 0.0066], ["Si", 0.1051, 0.6695, 0.9944], ["Y", 0.7602, 0.4713, 0.8859], ["Y", 0.7859, 0.7598, 0.8137], ["O", 0.7487, 0.2377, 0.47], ["O", 0.8632, 0.08, 0.5503], ["Y", 0.2462, 0.9536, 0.9028], ["O", 0.6094, 0.0598, 0.6147], ["O", 0.2868, 0.81, 0.8462], ["O", 0.9021, 0.2262, 0.6781], ["Al", 0.2482, 0.6629, 0.5328], ["Y", 0.7285, 0.8724, 0.5951], ["Y", 0.5886, 0.9332, 0.8902], ["O", 0.3639, 0.0937, 0.7055], ["O", 0.5874, 0.9488, 0.7127], ["Al", 0.4214, 0.7446, 0.8118], ["Al", 0.5286, 0.6394, 0.5723], ["O", 0.3289, 0.9792, 0.9766], ["O", 0.6822, 0.427, 0.6964], ["O", 0.5833, 0.8614, 0.4702], ["Y", 0.6445, 0.433, 0.7683], ["O", 0.0556, 0.9786, 0.9504], ["O", 0.2162, 0.7609, 0.583], ["O", 0.025, 0.569, 0.8659], ["O", 0.846, 0.4548, 0.9754], ["O", 0.005, 0.8689, 0.8591], ["Al", 0.91, 0.3106, 0.6249], ["O", 0.3727, 0.7434, 0.4957], ["O", 0.1111, 0.1426, 0.8728], ["O", 0.0773, 0.6432, 0.6616], ["O", 0.1568, 0.5124, 0.9726], ["O", 0.784, 0.7963, 0.6651], ["O", 0.2335, 0.0142, 0.6048], ["O", 0.1033, 0.5532, 0.5558], ["Al", 0.3042, 0.2037, 0.7479], ["O", 0.0218, 0.3453, 0.4697], ["O", 0.7932, 0.7021, 0.8879], ["O", 0.1251, 0.7624, 0.4967], ["O", 0.8655, 0.3923, 0.5387], ["O", 0.947, 0.441, 0.7438], ["O", 0.4947, 0.2769, 0.6524], ["Al", 0.9993, 0.5116, 0.8004], ["Y", 0.1161, 0.3834, 0.8949], ["Al", 0.9737, 0.7219, 0.8935], ["Al", 0.7679, 0.2341, 0.5392], ["O", 0.0583, 0.7273, 0.946], ["O", 0.9502, 0.8083, 0.5866], ["O", 0.1686, 0.2753, 0.7137], ["Y", 0.1369, 0.8705, 0.7972], ["O", 0.2448, 0.2525, 0.9758], ["O", 0.1457, 0.0482, 0.4713], ["O", 0.7418, 0.9646, 0.9477], ["Y", 0.6627, 0.1631, 0.685], ["O", 0.6952, 0.2078, 0.7587], ["O", 0.5777, 0.8164, 0.8267], ["Al", 0.4111, 0.9225, 0.7136], ["O", 0.5457, 0.3847, 0.9751], ["O", 0.2152, 0.3428, 0.5108], ["O", 0.828, 0.9271, 0.7604], ["Al", 0.3968, 0.3664, 0.5317], ["O", 0.2209, 0.0907, 0.787], ["Al", 0.1051, 0.195, 0.8159], ["Y", 0.2412, 0.6452, 0.71], ["O", 0.5859, 0.2925, 0.537], ["O", 0.3376, 0.3551, 0.8829], ["O", 0.8608, 0.9479, 0.4672], ["O", 0.4482, 0.1481, 0.469], ["O", 0.3314, 0.8245, 0.6716], ["O", 0.5778, 0.1675, 0.9428], ["Y", 0.065, 0.9616, 0.5538], ["O", 0.384, 0.4403, 0.4698], ["O", 0.9003, 0.3091, 0.8955], ["O", 0.6491, 0.5459, 0.4676], ["O", 0.4363, 0.8264, 0.9311], ["O", 0.7045, 0.6586, 0.5563], ["Al", 0.0539, 0.3843, 0.5425], ["O", 0.4208, 0.078, 0.8791], ["O", 0.0656, 0.2826, 0.5953], ["O", 0.3727, 0.2571, 0.5788], ["Al", 0.3341, 0.8628, 0.6135], ["O", 0.414, 0.3126, 0.7789], ["Y", 0.9053, 0.0839, 0.9007], ["O", 0.9204, 0.6395, 0.4692], ["Al", 0.4133, 0.4046, 0.8303], ["O", 0.3469, 0.8114, 0.7589], ["O", 0.3987, 0.5191, 0.6918], ["O", 0.8101, 0.5157, 0.8154], ["Al", 0.9926, 0.274, 0.728], ["O", 0.4504, 0.5672, 0.8093], ["Al", 0.0573, 0.6678, 0.6022], ["Y", 0.2601, 0.2068, 0.64], ["O", 0.7555, 0.7236, 0.9772], ["O", 0.5802, 0.3516, 0.8585], ["Al", 0.7567, 0.4949, 0.5796], ["O", 0.9605, 0.1692, 0.7797], ["O", 0.7609, 0.039, 0.8451], ["O", 0.8897, 0.4984, 0.6216], ["O", 0.1187, 0.3747, 0.8172], ["Al", 0.7948, 0.0886, 0.7882], ["Al", 0.7236, 0.8388, 0.7188], ["Al", 0.4787, 0.2399, 0.8956], ["O", 0.3886, 0.5439, 0.5508], ["Al", 0.5497, 0.2228, 0.5948], ["O", 0.7189, 0.6759, 0.746], ["Al", 0.5337, 0.451, 0.6632], ["Y", 0.8668, 0.5882, 0.6904], ["O", 0.063, 0.6693, 0.7734], ["O", 0.9401, 0.1786, 0.9766], ["O", 0.5917, 0.5145, 0.6115], ["O", 0.4516, 0.6371, 0.9784], ["O", 0.7415, 0.2847, 0.6029], ["O", 0.4942, 0.8036, 0.5928]]}, "structure_after_r2scan": {"lattice_angstrom": [[8.708, 4.354, 0.0], [-4.354, 8.708, 0.0], [0.0, 0.0, 29.438]], "sites_fractional": [["Si", 0.0029, 0.9988, 0.4407], ["Si", 0.2997, 0.0954, 0.4431], ["Si", 0.1883, 0.3891, 0.454], ["Si", 0.5108, 0.5, 0.4399], ["Si", 0.4346, 0.8016, 0.4504], ["Si", 0.7171, 0.9029, 0.4395], ["Si", 0.5943, 0.197, 0.4419], ["Si", 0.8888, 0.2954, 0.438], ["Si", 0.789, 0.5951, 0.4393], ["Si", 0.0698, 0.6961, 0.4479], ["C", 0.2467, 0.2497, 0.4102], ["C", 0.3534, 0.9424, 0.4103], ["C", 0.4544, 0.653, 0.4079], ["C", 0.5522, 0.3467, 0.4052], ["C", 0.653, 0.0518, 0.4057], ["C", 0.7513, 0.7495, 0.404], ["C", 0.843, 0.4465, 0.4039], ["C", 0.9487, 0.1466, 0.4048], ["C", 0.0499, 0.8462, 0.4069], ["C", 0.1493, 0.548, 0.4136], ["Si", 0.1007, 0.2008, 0.3701], ["Si", 0.2024, 0.8955, 0.3713], ["Si", 0.2985, 0.6012, 0.3731], ["Si", 0.3968, 0.2999, 0.3707], ["Si", 0.4998, 0.9984, 0.3704], ["Si", 0.5996, 0.7011, 0.3689], ["Si", 0.6976, 0.398, 0.3677], ["Si", 0.7998, 0.0997, 0.3682], ["Si", 0.9016, 0.7993, 0.3687], ["Si", 0.0015, 0.499, 0.3713], ["C", 0.15, 0.05, 0.3328], ["C", 0.45, 0.15, 0.3328], ["C", 0.35, 0.45, 0.3328], ["C", 0.65, 0.55, 0.3328], ["C", 0.55, 0.85, 0.3328], ["C", 0.85, 0.95, 0.3328], ["C", 0.75, 0.25, 0.3328], ["C", 0.05, 0.35, 0.3328], ["C", 0.95, 0.65, 0.3328], ["C", 0.25, 0.75, 0.3328], ["Si", 0.0, 0.0, 0.2958], ["Si", 0.3, 0.1, 0.2958], ["Si", 0.2, 0.4, 0.2958], ["Si", 0.5, 0.5, 0.2958], ["Si", 0.4, 0.8, 0.2958], ["Si", 0.7, 0.9, 0.2958], ["Si", 0.6, 0.2, 0.2958], ["Si", 0.9, 0.3, 0.2958], ["Si", 0.8, 0.6, 0.2958], ["Si", 0.1, 0.7, 0.2958], ["C", 0.25, 0.25, 0.2588], ["C", 0.35, 0.95, 0.2588], ["C", 0.45, 0.65, 0.2588], ["C", 0.55, 0.35, 0.2588], ["C", 0.65, 0.05, 0.2588], ["C", 0.75, 0.75, 0.2588], ["C", 0.85, 0.45, 0.2588], ["C", 0.95, 0.15, 0.2588], ["C", 0.05, 0.85, 0.2588], ["C", 0.15, 0.55, 0.2588], ["Si", 0.1, 0.2, 0.2219], ["Si", 0.2, 0.9, 0.2219], ["Si", 0.3, 0.6, 0.2219], ["Si", 0.4, 0.3, 0.2219], ["Si", 0.5, 1.0, 0.2219], ["Si", 0.6, 0.7, 0.2219], ["Si", 0.7, 0.4, 0.2219], ["Si", 0.8, 0.1, 0.2219], ["Si", 0.9, 0.8, 0.2219], ["Si", 1.0, 0.5, 0.2219], ["C", 0.15, 0.05, 0.1849], ["C", 0.45, 0.15, 0.1849], ["C", 0.35, 0.45, 0.1849], ["C", 0.65, 0.55, 0.1849], ["C", 0.55, 0.85, 0.1849], ["C", 0.85, 0.95, 0.1849], ["C", 0.75, 0.25, 0.1849], ["C", 0.05, 0.35, 0.1849], ["C", 0.95, 0.65, 0.1849], ["C", 0.25, 0.75, 0.1849], ["Si", 0.0, 0.0, 0.1479], ["Si", 0.3, 0.1, 0.1479], ["Si", 0.2, 0.4, 0.1479], ["Si", 0.5, 0.5, 0.1479], ["Si", 0.4, 0.8, 0.1479], ["Si", 0.7, 0.9, 0.1479], ["Si", 0.6, 0.2, 0.1479], ["Si", 0.9, 0.3, 0.1479], ["Si", 0.8, 0.6, 0.1479], ["Si", 0.1, 0.7, 0.1479], ["C", 0.25, 0.25, 0.1109], ["C", 0.35, 0.95, 0.1109], ["C", 0.45, 0.65, 0.1109], ["C", 0.55, 0.35, 0.1109], ["C", 0.65, 0.05, 0.1109], ["C", 0.75, 0.75, 0.1109], ["C", 0.85, 0.45, 0.1109], ["C", 0.95, 0.15, 0.1109], ["C", 0.05, 0.85, 0.1109], ["C", 0.15, 0.55, 0.1109], ["Si", 0.0974, 0.2015, 0.0764], ["Si", 0.1985, 0.8983, 0.0715], ["Si", 0.2977, 0.6061, 0.073], ["Si", 0.4012, 0.3008, 0.0758], ["Si", 0.5027, 0.0014, 0.071], ["Si", 0.5992, 0.7071, 0.0732], ["Si", 0.6973, 0.3991, 0.0755], ["Si", 0.7978, 0.0987, 0.0724], ["Si", 0.9049, 0.8003, 0.073], ["Si", 0.0014, 0.5015, 0.0757], ["C", 0.1457, 0.0582, 0.0393], ["C", 0.4519, 0.1593, 0.0359], ["C", 0.3485, 0.4491, 0.0407], ["C", 0.6504, 0.5502, 0.0413], ["C", 0.555, 0.8572, 0.0305], ["C", 0.8586, 0.9501, 0.0343], ["C", 0.7399, 0.2518, 0.0352], ["C", 0.0471, 0.351, 0.0401], ["C", 0.9573, 0.6456, 0.0367], ["C", 0.2482, 0.7515, 0.0297], ["Si", 0.0025, 0.0281, 0.9991], ["Si", 0.2938, 0.1121, 0.0056], ["Si", 0.2031, 0.3901, 0.0067], ["Si", 0.497, 0.5098, 0.0073], ["Si", 0.4085, 0.8052, 0.9872], ["Si", 0.7216, 0.882, 0.9954], ["Si", 0.5842, 0.2287, 0.994], ["Si", 0.8928, 0.3132, 0.005], ["Si", 0.8008, 0.5933, 0.0065], ["Si", 0.1052, 0.67, 0.9943], ["Y", 0.7567, 0.4685, 0.8877], ["Y", 0.7798, 0.758, 0.8162], ["O", 0.7485, 0.2426, 0.4692], ["O", 0.8715, 0.1099, 0.5479], ["Y", 0.2414, 0.9512, 0.9032], ["O", 0.6103, 0.0665, 0.6147], ["O", 0.2799, 0.8097, 0.8462], ["O", 0.8849, 0.2195, 0.6795], ["Al", 0.2501, 0.6763, 0.5345], ["Y", 0.7282, 0.878, 0.5984], ["Y", 0.5831, 0.938, 0.8916], ["O", 0.379, 0.1042, 0.7079], ["O", 0.5855, 0.9446, 0.7145], ["Al", 0.4165, 0.7466, 0.8128], ["Al", 0.5289, 0.6496, 0.5749], ["O", 0.3282, 0.9788, 0.9764], ["O", 0.659, 0.4305, 0.7002], ["O", 0.5846, 0.8627, 0.4693], ["Y", 0.6478, 0.4265, 0.772], ["O", 0.0525, 0.9772, 0.9503], ["O", 0.2195, 0.7893, 0.582], ["O", 0.0304, 0.5694, 0.8649], ["O", 0.8453, 0.4544, 0.9753], ["O", 0.9996, 0.8657, 0.8587], ["Al", 0.8988, 0.3058, 0.6271], ["O", 0.3782, 0.7561, 0.4983], ["O", 0.1077, 0.1402, 0.8731], ["O", 0.0683, 0.6673, 0.6628], ["O", 0.1556, 0.5124, 0.9724], ["O", 0.7813, 0.7955, 0.6668], ["O", 0.2405, 0.0361, 0.6112], ["O", 0.1036, 0.5731, 0.5646], ["Al", 0.2984, 0.204, 0.7494], ["O", 0.0212, 0.3402, 0.4665], ["O", 0.7948, 0.6953, 0.8892], ["O", 0.1328, 0.7478, 0.4943], ["O", 0.8682, 0.4133, 0.5395], ["O", 0.9366, 0.4345, 0.7449], ["O", 0.4925, 0.2804, 0.6496], ["Al", 0.9978, 0.5093, 0.8008], ["Y", 0.1135, 0.383, 0.8953], ["Al", 0.9747, 0.7186, 0.8936], ["Al", 0.7682, 0.2562, 0.5367], ["O", 0.0616, 0.7276, 0.9454], ["O", 0.9552, 0.8441, 0.5892], ["O", 0.1576, 0.2644, 0.7148], ["Y", 0.1292, 0.8673, 0.7971], ["O", 0.2447, 0.2526, 0.9758], ["O", 0.1466, 0.0483, 0.4716], ["O", 0.7371, 0.9647, 0.9482], ["Y", 0.6399, 0.1606, 0.6884], ["O", 0.6902, 0.2037, 0.761], ["O", 0.5722, 0.8168, 0.829], ["Al", 0.4088, 0.927, 0.7159], ["O", 0.5452, 0.3851, 0.9747], ["O", 0.2032, 0.374, 0.5124], ["O", 0.8263, 0.924, 0.7627], ["Al", 0.3934, 0.3819, 0.5316], ["O", 0.2159, 0.0866, 0.7869], ["Al", 0.1006, 0.1915, 0.8163], ["Y", 0.236, 0.6509, 0.709], ["O", 0.5834, 0.3024, 0.5348], ["O", 0.3346, 0.3567, 0.8831], ["O", 0.8598, 0.9488, 0.4669], ["O", 0.4478, 0.1468, 0.4682], ["O", 0.33, 0.8322, 0.6728], ["O", 0.5786, 0.17, 0.9418], ["Y", 0.0665, 0.01, 0.5601], ["O", 0.3868, 0.4411, 0.471], ["O", 0.8983, 0.3085, 0.8958], ["O", 0.6509, 0.547, 0.4672], ["O", 0.4313, 0.8249, 0.9307], ["O", 0.7069, 0.6664, 0.5605], ["Al", 0.052, 0.4075, 0.5495], ["O", 0.4149, 0.0802, 0.8796], ["O", 0.0599, 0.2856, 0.5977], ["O", 0.3692, 0.2654, 0.5763], ["Al", 0.3381, 0.8818, 0.6153], ["O", 0.4061, 0.3161, 0.7794], ["Y", 0.9022, 0.0835, 0.9017], ["O", 0.9219, 0.6384, 0.4678], ["Al", 0.407, 0.4081, 0.8305], ["O", 0.344, 0.8128, 0.7596], ["O", 0.3582, 0.5002, 0.681], ["O", 0.8108, 0.5155, 0.8174], ["Al", 0.9809, 0.2668, 0.7288], ["O", 0.4453, 0.5696, 0.8093], ["Al", 0.0646, 0.7059, 0.6043], ["Y", 0.2632, 0.235, 0.6423], ["O", 0.7554, 0.7247, 0.9775], ["O", 0.5762, 0.3529, 0.8576], ["Al", 0.7551, 0.501, 0.5838], ["O", 0.955, 0.1652, 0.781], ["O", 0.7566, 0.0375, 0.8468], ["O", 0.8813, 0.4902, 0.6277], ["O", 0.115, 0.3708, 0.8172], ["Al", 0.7905, 0.0848, 0.7899], ["Al", 0.7233, 0.8375, 0.7208], ["Al", 0.4754, 0.2417, 0.8953], ["O", 0.3882, 0.5569, 0.5526], ["Al", 0.5485, 0.228, 0.5927], ["O", 0.7175, 0.6756, 0.748], ["Al", 0.5199, 0.454, 0.6636], ["Y", 0.8653, 0.5899, 0.6929], ["O", 0.0636, 0.6634, 0.7715], ["O", 0.9399, 0.1782, 0.9766], ["O", 0.5878, 0.5242, 0.6144], ["O", 0.4503, 0.6378, 0.9787], ["O", 0.735, 0.2967, 0.5998], ["O", 0.4951, 0.8138, 0.5952]]}, "definitions": "The barrier for holes is the channel's valence edge less the insulator's, and that for electrons is the insulator's conduction edge less the channel's. By our own rule, the glass's valence edge passes over one filled level for every 20 anions, which in oxides usually puts it 0.2 to 0.7 eV under the highest, and with nitrogen can put it further. Its conduction edge passes over up to as many empty levels that are spread over fewer than ten atoms.", "run_times": ["r²SCAN and HSE06 on the channel's crystal in our DFT code (8 atoms): 9 s on 16 vCPUs (AMD EPYC).", "melt, quench and vibrations of the glass with PET-MAD, 6 runs (110 atoms): 780 to 2,327 s each on 4 vCPUs (AMD EPYC, Intel Xeon).", "r²SCAN relaxation of the glass in our DFT code, 6 runs (110 atoms): 88 to 298 s each on 16 vCPUs (AMD EPYC, Intel Xeon).", "levels of the glass in our DFT code, once with HSE06 and twice with dielectric-dependent PBE0, 6 runs (110 atoms): 151 to 569 s each on 16 vCPUs (AMD EPYC).", "melt and quench of the insulator on the channel with PET-MAD, 10 runs (240 atoms): 718 to 1,574 s each on 16 vCPUs (AMD EPYC, Intel Xeon).", "r²SCAN relaxation of the stack in our DFT code, 10 runs (240 atoms): 72 to 208 s each on 16 vCPUs (AMD EPYC, Intel Xeon)."]}